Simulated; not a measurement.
{"formula": "La2Ni3ZnGe4", "space_group": "P-4m2", "property": "Bader charges", "method": {"name": "r²SCAN, with Bader's analysis of the density", "program": "our DFT code", "known_error": "In our tests on over 100 crystals, our DFT code's and VASP's mean charges of an element differed by 0.01 e in the median, and by about 0.3 e at most, in perchlorates, where our DFT code's match a calculation with all the electrons."}, "notes": ["Sites are numbered by element in the order of the structure's list, and are given only where an element's atoms differ by 0.05 e or more.", "A Bader charge is not an oxidation state: in a salt it's usually smaller, and in an alloy it also counts how the atoms share the space.", "Our own script averages the atoms' charges, and gives any maximum of the density on a bond between two like atoms of a non-metal or metalloid to those atoms.", "Electrons between the atoms, as in an electride, count as an atom's unless the density has a maximum there."], "structure": {"cell": {"a": 4.207, "c": 9.923}, "sites": [["La", "2g", 0, 0.5, 0.2547], ["Ni", "1a", 0, 0, 0], ["Ni", "2g", 0, 0.5, 0.6175], ["Zn", "1b", 0.5, 0.5, 0], ["Ge", "1c", 0.5, 0.5, 0.5], ["Ge", "1d", 0, 0, 0.5], ["Ge", "2g", 0, 0.5, 0.8615]], "relaxed_in": "r²SCAN", "starting_structure": "a calculated one from the Alexandria database"}, "values": {"mean_charges_e": {"La": 1.53, "Ni": -0.43, "Zn": 0.08, "Ge": -0.46}, "charges_of_unlike_sites_e": {"Ni1": -0.32, "Ni2": -0.49, "Ge1": -0.25, "Ge2": -0.25, "Ge3": -0.67}, "mean_basin_volumes_Å3": {"La": 20.8, "Ni": 14.9, "Zn": 14.6, "Ge": 18.7}}, "ground_state": {"method": "r²SCAN", "program": "our DFT code", "energy_above_hull_meV_per_atom": 7, "magnetic_order": "none"}, "run_times": {"this_property": ["Our DFT code, r²SCAN single point with Bader charges (10 atoms, 486 k-points): 49 s on 4 vCPUs (AMD EPYC)."]}}